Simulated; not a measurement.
{"formula": "Rb2Li2PuSe4", "space_group": "C2/m", "property": "altermagnetism and spin splitting", "method": {"name": "r²SCAN+rVV10", "program": "dft", "known_error": "Its classing of a given order agreed with a second analysis for all 137 antiferromagnets in our tests, so it is as sure as the calculated order and structure."}, "notes": ["These values belong to the calculated collinear order, which may well not be the real one, and another order would have others.", "The values leave out spin–orbit coupling.", "The remaining notes are on the crystal's structure and ground state.", "A partly filled 5f shell has several states in r²SCAN, and a calculation can end in one that is up to 0.1 eV per atom above the lowest, with another gap and another ranking of the magnetic orders.", "The moments on plutonium are the spins alone, without the orbital moment, which opposes the spin and is usually as large or larger. The real moments on plutonium, and their order, may be quite different, or they may vanish. With five 5f electrons plutonium's real moment is about 1 μB at most, and with six it is zero, so a larger spin here doesn't mean a larger real moment.", "r²SCAN puts the filled 5f levels of plutonium too high and the empty ones too low, so the real gap may be much wider than r²SCAN's.", "With spin–orbit coupling a gap in r²SCAN+rVV10 is usually too narrow, so it needn't be nearer the real one than the gap without.", "r²SCAN+rVV10 can choose the wrong magnetic order, or give one to a crystal that really has none."], "caution": "The crystal's structure or ground state is in some doubt; see the notes after the results.", "structure": {"cell": {"a": 15.385, "b": 4.262, "c": 7.874, "beta": 109.5}, "sites": [["Rb", "4i", 0.1379, 0, 0.5624], ["Li", "4i", 0.3175, 0, 0.0089], ["Pu", "2a", 0, 0, 0], ["Se", "4i", 0.1937, 0, 0.1678], ["Se", "4i", 0.4833, 0, 0.229]], "relaxed_in": "r²SCAN+rVV10", "starting_structure": "a calculated one from the Alexandria database"}, "values": {"is_altermagnet": false, "largest_spin_moment_within_a_sphere_μB": 4.22}, "ground_state": {"method": "r²SCAN+rVV10", "program": "dft", "energy_above_hull_meV_per_atom": 0, "magnetic_order": "antiferromagnetic", "kind_of_order_is_decided_in_this_method": false}, "notes_on_the_results": {"notes": ["In the calculated order, spins are parallel out to 4.26 Å, and opposed in all of the Pu–Pu pairs at 7.87 Å and in none at 7.98 Å. The real crystal's pattern can be another.", "It isn't an altermagnet, since a translation takes one spin's atoms to the other's, which makes the two spins' bands the same at every k-point. None of the orders that were searched is one.", "The remaining notes are on the crystal's structure and ground state.", "The magnetic order is undecided, since the lowest states are too close to rank with confidence.", "The magnetic order is in doubt, since the runs that ranked the orders may have filled the orbitals differently."]}}